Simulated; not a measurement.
{"formula": "KNaTl2Br8", "space_group": "I-4", "property": "relaxed structure and formation energy", "method": {"name": "r²SCAN+rVV10", "program": "dft"}, "notes": ["A learned potential took the relaxation's first steps, and DFT finished it. No distortion of lower symmetry was looked for, except any that an order of spins or orbitals brings, so the crystal may be unstable against one.", "The values with spin–orbit coupling rest on a further run, with no atom moved. All the others leave it out.", "The hull is built from a list of measured and predicted phases of these elements, in the same method. Most of those were relaxed by a learned potential and then loosely by DFT, which in a few left the potential's cell as it was.", "Without spin–orbit coupling, which lowers free atoms of Tl, Pb, Bi and Po, the cohesive energy is too high.", "A label such as Tl1 counts that element's sites, in the structure's order.", "The formation energy is relative to bcc K, bcc Na, hcp Tl and solid Br₂.", "Our list of phases has no other structure of this formula, so none was compared.", "The gap of a halide in r²SCAN+rVV10 is typically 25 to 35% too narrow, by our tests."], "structure": {"cell": {"a": 7.05, "c": 15.859}, "sites": [["K", "2a", 0, 0, 0], ["Na", "2c", 0, 0.5, 0.25], ["Tl", "2b", 0, 0, 0.5], ["Tl", "2d", 0, 0.5, 0.75], ["Br", "8g", 0.1728, 0.2555, 0.4095], ["Br", "8g", 0.1825, 0.7634, 0.833]], "relaxed_in": "r²SCAN+rVV10", "before_relaxation": {"source": "a calculated one from the Alexandria database", "space_group": "I-4", "cell": {"a": 7.179, "c": 16.901}, "sites": [["K", "2a", 0, 0, 0], ["Na", "2c", 0, 0.5, 0.25], ["Tl", "2b", 0, 0, 0.5], ["Tl", "2d", 0, 0.5, 0.75], ["Br", "8g", 0.1672, 0.2548, 0.413], ["Br", "8g", 0.1784, 0.7635, 0.8292]]}}, "values": {"formation_energy_eV_per_atom": -1.013, "energy_above_hull_meV_per_atom": 16, "cohesive_energy_eV_per_atom": 2.56, "band_gap_eV": 1.8, "gap_is_direct": true, "least_direct_gap_eV": 1.8, "density_g_per_cm3": 4.68, "volume_Å3_per_atom": 32.85, "magnetic_order": "none", "formation_energy_with_spin_orbit_eV_per_atom": -1.004, "band_gap_with_spin_orbit_eV": 1.72, "least_direct_gap_with_spin_orbit_eV": 1.72, "dimensions_of_bonding": 3, "is_polar": false, "nearest_neighbours_Å": {"Tl–Br": 2.61, "Na–Br": 3.09, "K–Br": 3.22}, "neighbours": {"K": "8 Br (4 at 3.22 and 4 at 3.38 Å) [KBr₈ triangular dodecahedron]", "Na": "8 Br (4 at 3.09 and 4 at 3.29 Å) [NaBr₈ triangular dodecahedron]", "Tl1": "4 Br at 2.61 Å [TlBr₄ tetrahedron]", "Tl2": "4 Br at 2.61 Å [TlBr₄ tetrahedron, angles 105 to 120°]", "Br1": "1 Tl at 2.61 Å, 1 K at 3.22 Å and 1 Na at 3.29 Å", "Br2": "1 Tl at 2.61 Å, 1 Na at 3.09 Å and 1 K at 3.38 Å"}, "lowest_mixture_of_other_formulas": [{"formula": "KTlBr4", "space_group": "Pnna", "share_of_atoms": 0.5, "formation_energy_eV_per_atom": -1.072, "structure_is_from": "the Materials Project"}, {"formula": "TlBr3", "space_group": "C2/m", "share_of_atoms": 0.333, "formation_energy_eV_per_atom": -0.577, "structure_is_by_analogy": true}, {"formula": "NaBr", "space_group": "Fm-3m", "share_of_atoms": 0.167, "formation_energy_eV_per_atom": -1.8, "structure_is_from": "the Materials Project"}], "energy_above_that_mixture_meV_per_atom": 16}, "notes_on_the_results": {"notes": ["Through its 8 Br, Na shares corners with 8 Tl. Through its 4 Br, each Tl shares corners with 4 Na. That count leaves out K.", "No moments survive from a start with parallel spins.", "The band gap is direct, at Γ."], "on_the_method": {"known_error": "On compounds with a large volume per atom in our tests, it missed measured formation enthalpies by 0.06 eV per atom and volumes by 1.7% on average. Its competing phases and elements may have used any of our builds. Put on one zero, their energies agreed within 0.13 meV per atom in nine of ten, but about one magnetic run in fifty ended in another state."}}, "run_times": {"relaxation_and_ground_state": ["The learned potential PET-MAD, first guess at the structure, which DFT may not use (12 atoms): 12 s on 4 vCPUs (AMD EPYC).", "r²SCAN+rVV10 single point, 3 runs (12 atoms): from 9 s (16 k-points) to 29 s (128 k-points) on 4 vCPUs (Intel Xeon), summing to 65 s.", "r²SCAN+rVV10 relaxation (12 atoms, 32 k-points, 6 steps): 13 s on 16 vCPUs (Intel Xeon).", "r²SCAN+rVV10 single point with band energies (12 atoms, 32 k-points, bands at 34 k-points): 7 s on 16 vCPUs (Intel Xeon).", "r²SCAN+rVV10 single point with band energies (12 atoms, 32 k-points, bands at 4 k-points): 15 s on 4 vCPUs (Intel Xeon).", "r²SCAN+rVV10+SOC single point with band energies (12 atoms, 16 k-points, bands at 9 k-points): 20 s on 16 vCPUs (Intel Xeon).", "Together these used 17 vCPU-minutes."]}}